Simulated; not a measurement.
{"property": "how strain changes a hop's barrier", "host": "orthorhombic Si2N2O", "formula": "Si2N2O", "defect": "an interstitial Ge", "symbol": "Ge_i", "method": "Plane-wave PAW DFT, in a supercell of 160 sites with one k-point away from Γ, Gaussian smearing of 0.01 eV and no symmetry, at 0 K and without vibrations, dispersion or spin–orbit coupling. The starts are the lowest form and the highest saddle of the lowest path for long-range travel that a search with elastic bands had found in r²SCAN, without strain and with an older build. r²SCAN relaxed the atoms to 0.005 eV/Å without strain, and to 0.01 at each strain of the series. The saddle, to twice those forces, came from a minimum-mode search that tested its curvature and order once but not its ends, and was mostly followed by relaxations across that mode and our own Newton steps along it. HSE06 and PBEsol each moved the atoms again, without strain. Each method has its own lattice and elastic constants, and its cutoff's middle is 570 eV in r²SCAN, 510 eV in HSE06 and 510 eV in PBEsol. Each relaxed cell was searched for lower electronic states. A strained one starts from the unstrained structure and magnetic order, so another form may come lower under strain. Dipoles come from the stress less the perfect supercell's, averaged over the defect's own symmetry. Charged formation energies have Kumagai and Oba's correction, with r²SCAN's static permittivity and its slope in the strain. Their dipoles take the band edge's own slope, in place of the program's estimated offset. A barrier is a plain difference of energies.", "known_error": "This kind missed its check against measurements. The main methods missed five measured migration volumes, all small, by 93% of their mean size on average. Only one was in a host with a gap, germanium, where r²SCAN has the right sign but over twice the size. No saddle's anisotropy was checked. A migration volume can depend on the supercell's size, mostly in oxides and Ge. In r²SCAN a larger supercell changed 13 of 77 migration volumes by over 10% and 0.5 Å³, with a median of 19% among those. Ten of them were among the 32 in oxides, and two among the five in Ge.", "definitions": "Strain and stress are positive in tension. The conventional cell's a lies along x and its b in the plane of x and y, and tensors are listed as xx, yy, zz, yz, xz and xy. The elastic dipole is minus the formation energy's slope in the strain, with the atoms' chemical potentials fixed. The relaxation volume is that energy's slope in the pressure, where 1 Å³ is 6.24 meV/GPa. It's the crystal's change of volume at a fixed number of sites. An atom's listed neighbours are only its nearest, and may leave out bonds that are over about a tenth longer. A charged defect's values depend on where its electrons go, and have the Fermi level tied to the valence band's top unless they name the conduction band. Where a strain splits either edge, dipoles and slopes take its mean. The barrier is the saddle's energy over the lowest form's, which needn't lie beside it, and leaves out the defect's formation. The migration dipole is the saddle's less the mean over the lowest form's orientations, and a positive migration volume means that pressure raises the barrier. Under biaxial strain the crystal is a film on the named plane with a free face, and under uniaxial stress a bar along the named direction with free sides, both by linear elasticity.", "notes": ["This charge needn't be the stable one at a given Fermi level.", "Without strain, one such path runs only along one line, or any equivalent one, and the search found none as low that spreads further."], "host_crystal": {"space_group": "Cmc2_1", "a_b_c_Å": {"r²SCAN": [8.885, 5.501, 4.856], "HSE06": [8.887, 5.506, 4.857], "PBEsol": [8.92, 5.517, 4.864]}, "volume_per_atom_Å3": {"r²SCAN": 11.87, "HSE06": 11.88, "PBEsol": 11.97}, "bulk_modulus_GPa": {"r²SCAN": 134, "HSE06": 143, "PBEsol": 123}, "elastic_constants_in_r²SCAN_GPa": {"C11": 322, "C12": 78, "C13": 51, "C22": 245, "C23": 31, "C33": 338, "C44": 144, "C55": 64, "C66": 79}, "band_gap_eV": {"r²SCAN": 5.63, "HSE06": 6.59, "PBEsol": 4.95}, "gap_under_pressure_meV_per_GPa": {"r²SCAN": 66.4, "HSE06": 57.8, "PBEsol": 64.8}}, "lowest_form": {"charge": 2, "net_spin_μB": 0, "structure_in_r²SCAN": {"point_group_within_0.1_Å": "m", "in_words": "One Ge lies between the sites, with 2 N at 2.31 Å and 3 O at 2.36 to 2.51 Å.", "nearest_atoms_Å": ["Ge 0.00 0.00 0.00", "N -1.90 -1.22 -0.51", "N 1.90 -1.22 -0.51", "O 0.00 -0.71 -2.25", "O 0.00 -0.81 2.29", "O 0.00 2.51 -0.06"]}, "Bader_charges_and_volumes_in_r²SCAN": "Ge +1.24 e and 15.0 Å³; the perfect host's N -2.41 e and 17.5 Å³; the perfect host's O -1.70 e and 17.9 Å³; the perfect host's Si +3.26 e and 3.0 Å³", "elastic_dipole_eV": {"r²SCAN": [-4.2, 3.2, -2.3, 0.0, 0.0, 0.0], "HSE06": [-3.9, 3.9, -1.7, 0.1, 0.0, 0.0], "PBEsol": [-5.5, 2.0, -3.0, 0.1, 0.0, 0.0]}, "relaxation_volume_Å3": {"r²SCAN": -0.6, "HSE06": 0.1, "PBEsol": -2.1}, "relaxation_volume_with_the_Fermi_level_at_the_conduction_band_Å3": {"r²SCAN": 20.7, "HSE06": 18.6, "PBEsol": 18.7}}, "saddle": {"charge": 2, "net_spin_μB": 0, "structure_in_r²SCAN": {"point_group_within_0.1_Å": "m", "in_words": "One Ge lies between the sites, with 1 O at 1.95 Å.", "nearest_atoms_Å": ["Ge 0.00 0.00 0.00", "O 0.02 -1.64 1.05"]}, "Bader_charges_and_volumes_in_r²SCAN": "Ge +1.23 e and 16.5 Å³", "elastic_dipole_eV": {"r²SCAN": [-5.0, 9.0, 1.2, -5.4, 0.0, 0.0], "HSE06": [-5.1, 9.4, 1.2, -5.2, 0.0, 0.0], "PBEsol": [-6.5, 6.8, 0.1, -5.0, 0.0, 0.0]}, "relaxation_volume_Å3": {"r²SCAN": 3.4, "HSE06": 3.3, "PBEsol": 1.5}, "relaxation_volume_with_the_Fermi_level_at_the_conduction_band_Å3": {"r²SCAN": 24.7, "HSE06": 21.9, "PBEsol": 22.2}}, "hop": {"largest_moves_between_its_ends": "Ge by (0.0, -1.6, -2.4) Å", "barrier_eV": {"r²SCAN": 0.68, "HSE06": 0.69, "PBEsol": 0.69}, "migration_dipole_eV": {"r²SCAN": [-0.8, 5.9, 3.5, -5.4, 0.0, 0.0], "HSE06": [-1.2, 5.5, 2.9, -5.2, 0.0, 0.0], "PBEsol": [-1.0, 4.8, 3.1, -5.0, 0.0, 0.0]}, "migration_volume_Å3": {"r²SCAN": 4.0, "HSE06": 3.2, "PBEsol": 3.5}, "slopes_of_the_barrier": {"meV_per_%_of_biaxial_strain": {"(0 0 1)": {"r²SCAN": -42, "HSE06": -35, "PBEsol": -30}}, "meV_per_%_of_strain_under_uniaxial_stress": {"[1 0 0]": {"r²SCAN": 30, "HSE06": 34, "PBEsol": 28}}}, "classical_rates_with_an_assumed_prefactor_of_1e13_per_s": {"at_400_°C": {"log10_of_hops_per_s": {"r²SCAN": 7.9, "HSE06": 7.8, "PBEsol": 7.8}, "factor_at_1_GPa_of_pressure": {"r²SCAN": 0.65, "HSE06": 0.7, "PBEsol": 0.68}, "range_of_the_methods_in_decades": 0.1}}}, "agreement_of_the_methods": "Each of the defect's volumes and slopes has 3 methods. Of the 7 that aren't close to zero, they differ on the sign of 1 (the volume of the lowest form), and their range is a median 19% of the largest size.", "series_in_r²SCAN": {"hydrostatic_pressure": {"volume_change_%": [-1.5, 0.0, 1.5], "pressure_GPa": [1.95, 0.0, -2.08], "lowest_form": {"mean_distance_from_Ge_to_its_2_nearest_N_Å": [2.299, 2.314, 2.326]}, "saddle": {"mean_distance_from_Ge_to_its_1_nearest_O_Å": [1.946, 1.948, 1.948]}, "barrier_eV": [0.732, 0.68, 0.633]}, "biaxial_strain_on_(0 0 1)": {"strain_%": [-2.0, -1.0, 0.0, 1.0, 2.0], "stress_GPa": [-6.44, -3.37, 0.0, 3.68, 7.53], "volume_change_per_unit_strain": 1.76, "lowest_form": {"mean_distance_from_Ge_to_its_2_nearest_N_Å": [2.272, 2.295, 2.314, 2.33, 2.341]}, "saddle": {"mean_distance_from_Ge_to_its_1_nearest_O_Å": [1.94, 1.946, 1.948, 1.946, 1.946]}, "barrier_eV": [0.767, 0.723, 0.68, 0.642, 0.608]}, "uniaxial_stress_along_[1 0 0]": {"strain_%": [-1.0, 0.0, 1.0], "stress_GPa": [-2.91, 0.0, 2.94], "volume_change_per_unit_strain": 0.57, "lowest_form": {"mean_distance_from_Ge_to_its_2_nearest_N_Å": [2.308, 2.314, 2.32]}, "saddle": {"mean_distance_from_Ge_to_its_1_nearest_O_Å": [1.946, 1.948, 1.948]}, "barrier_eV": [0.652, 0.68, 0.713]}}, "run_times": ["r²SCAN relaxation and search for lower states of the perfect supercell, in the DFT code (160 atoms): 101 s on 8 vCPUs (AMD EPYC).", "r²SCAN relaxation and search for lower states, in the DFT code (161 atoms): 351 s on 8 vCPUs (Intel Xeon).", "r²SCAN relaxations and searches for lower states under strain of the perfect supercell, in the DFT code, 3 runs (160 atoms): 156 to 574 s each on 8 vCPUs (AMD EPYC).", "r²SCAN relaxations and searches for lower states under strain, in the DFT code (161 atoms): 1,958 s on 8 vCPUs (Intel Xeon).", "r²SCAN saddle search and search for lower states, in the DFT code (161 atoms): 411 s on 8 vCPUs (AMD EPYC).", "r²SCAN saddle searches and searches for lower states under strain, in the DFT code (161 atoms): 1,999 s on 8 vCPUs (Intel Xeon).", "HSE06 relaxation and search for lower states of the perfect supercell, in the DFT code (160 atoms): 24 s on one H200.", "HSE06 relaxation and search for lower states, in the DFT code (161 atoms): 1,608 s on 8 vCPUs (Intel Xeon).", "HSE06 saddle search and search for lower states, in the DFT code (161 atoms): 2,062 s on 8 vCPUs (AMD EPYC 9755).", "PBEsol relaxation and search for lower states of the perfect supercell, in the DFT code (160 atoms): 53 s on 8 vCPUs (AMD EPYC).", "PBEsol relaxation and search for lower states, in the DFT code (161 atoms): 150 s on 8 vCPUs (Intel Xeon).", "PBEsol saddle search and search for lower states, in the DFT code (161 atoms): 270 s on 8 vCPUs (Intel Xeon)."]}